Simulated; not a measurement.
{"formula": "La4YMg", "space_group": "P4/mmm", "property": "relaxed structure and formation energy", "method": {"name": "r²SCAN", "program": "dft", "known_error": "On alloys and other crystals with few anions or none in our tests, it missed measured formation enthalpies by 0.05 eV per atom and volumes by 1.5% on average. Its competing phases and elements may have used any of our builds. Put on one zero, their energies agreed within 0.13 meV per atom in nine of ten, but about one magnetic run in fifty ended in another state."}, "notes": ["The hull is built from a list of measured and predicted phases of these elements, in the same method. Most of those were relaxed by a learned potential and then loosely by DFT, which in a few left the potential's cell as it was.", "In our tests the cohesive energies of 22 transition metals missed by 0.4 eV per atom on average, and a compound carries its elements' errors in proportion.", "The states at the Fermi level are averaged over about 0.1 eV.", "A label such as La1 counts that element's sites, in the structure's order.", "The formation energy is relative to double hcp La, hcp Y (ferromagnetic in r²SCAN, unlike the real metal; the moments lower that metal by about 40 meV per Y atom) and hcp Mg.", "Our list of phases has no other structure of this formula, so none was compared.", "r²SCAN can give a metal moments that are too large, or that the real one lacks, and can choose the wrong order."], "values": {"formation_energy_eV_per_atom": -0.029, "energy_above_hull_meV_per_atom": 25, "cohesive_energy_eV_per_atom": 3.62, "band_gap_eV": 0.0, "states_at_fermi_level_per_eV_per_atom": 0.89, "unenhanced_sommerfeld_coefficient_mJ_per_K2_per_mol_of_atoms": 2.09, "density_g_per_cm3": 5.24, "volume_Å3_per_atom": 35.29, "magnetic_order": "ferromagnetic", "kind_of_order_is_decided_in_this_method": true, "net_moment_μB_per_formula_unit": 0.23, "dimensions_of_bonding": 3, "is_polar": false, "nearest_neighbours_Å": {"La–Mg": 3.46, "La–La": 3.71, "La–Y": 3.73}, "neighbours": {"La1": "4 Mg at 3.46 Å and 8 La (4 at 3.71 and 4 at 3.80 Å)", "La2": "8 La (4 at 3.71 and 4 at 3.80 Å) and 4 Y at 3.73 Å [cuboctahedron]", "Y": "8 La at 3.73 Å and 4 Y at 3.80 Å [cuboctahedron]", "Mg": "8 La at 3.46 Å"}, "shortest_distances_of_other_pairs_Å": {"Mg–Mg": 3.8}, "lowest_mixture_of_other_formulas": [{"formula": "La4Mg", "space_group": "I4/mmm", "share_of_atoms": 0.833, "formation_energy_eV_per_atom": -0.065, "structure_is_from": "the Materials Project"}, {"formula": "Y", "share_of_atoms": 0.167}], "energy_above_that_mixture_meV_per_atom": 25}, "structure": {"cell": {"a": 3.804, "c": 14.633}, "sites": [["La", "2g", 0, 0, 0.3509], ["La", "2h", 0.5, 0.5, 0.1765], ["Y", "1a", 0, 0, 0], ["Mg", "1d", 0.5, 0.5, 0.5]], "relaxed_in": "r²SCAN", "before_relaxation": {"source": "a calculated one from the Alexandria database", "space_group": "P4/mmm", "cell": {"a": 3.759, "c": 14.529}, "sites": [["La", "2g", 0, 0, 0.3473], ["La", "2h", 0.5, 0.5, 0.1732], ["Y", "1a", 0, 0, 0], ["Mg", "1d", 0.5, 0.5, 0.5]]}}, "notes_on_the_results": {"notes": ["DFT reaches this structure both by itself and after a learned potential has taken the relaxation's first steps. No distortion of lower symmetry was looked for, except any that an order of spins or orbitals brings, so the crystal may be unstable against one."]}, "run_times": {"relaxation_and_ground_state": ["The learned potential PET-MAD, first guess at the structure, which DFT may not use (6 atoms): 11 s on 4 vCPUs (AMD EPYC).", "r²SCAN single point, 11 runs: from 9 s (6 atoms, 243 k-points, light settings) to 31 s (12 atoms, 98 k-points, spin-polarised, light settings) on 4 vCPUs (AMD EPYC), summing to 3.7 min.", "r²SCAN single point, 3 runs (spin-polarised, light settings): from 17 s (12 atoms, 128 k-points) to 34 s (24 atoms, 81 k-points) on 16 vCPUs (AMD EPYC), summing to 70 s.", "r²SCAN relaxation, 7 runs (spin-polarised): from 10 s (6 atoms, 196 k-points, 2 steps) to 3.6 min (24 atoms, 162 k-points, 4 steps) on 16 vCPUs (AMD EPYC), summing to 6.3 min.", "r²SCAN relaxation (6 atoms, 72 k-points, spin-polarised, 5 steps): 33 s on 4 vCPUs (AMD EPYC).", "r²SCAN single point with band energies (6 atoms, 648 k-points, bands at 123 k-points, spin-polarised): 22 s on 16 vCPUs (AMD EPYC).", "Together these used 2.4 vCPU-hours."]}}